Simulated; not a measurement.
{"formula": "NbNiSn", "space_group": "P6_3/mmc", "property": "electric field gradients and quadrupole couplings", "method": {"name": "r²SCAN", "program": "our DFT code", "known_error": "In our tests on 74 crystals, 83 quadrupole couplings of various elements lay typically 10% from the measured ones, and within 25% four times in five, though small ones can be far off."}, "notes": ["The gradients are for atoms at rest. Vzz is the tensor's principal value of largest size. A coupling is the size of eQVzz/h, for the isotope's tabulated quadrupole moment Q (Stone, IAEA, INDC(NDS)-0833, 2021).", "Spin–orbit coupling is left out, which can move the gradients at and beside Sn. In our tests it moved some heavy elements' by next to nothing, and Bi's in Bi₂Se₃ by over half.", "The gradient at Ni is less sure than the known error says. In our repeats of gradients over 0.3 × 10²¹ V/m² that passed our other checks, our DFT code's and VASP's sizes differed by over a quarter at 17 of 48 sites of Ni and 12 of 44 of Ir, against 4% of all others."], "caution": "Some of these results are doubtful; see the notes after them.", "structure": {"cell": {"a": 4.402, "c": 5.825}, "sites": [["Nb", "2a", 0, 0, 0], ["Ni", "2c", "1/3", "2/3", 0.25], ["Sn", "2d", "1/3", "2/3", 0.75]], "relaxed_in": "r²SCAN", "starting_structure": "a calculated one from the Alexandria database"}, "values": {"sites": {"Nb": {"Vzz_1e21_V_per_m2": -16.9, "asymmetry": 0.0, "Vzz_axis": "along c (towards a neighbouring Nb)", "isotope": "93Nb", "quadrupole_coupling_size_MHz": 131, "highest_NQR_line_MHz": 21.8}, "Ni": {"Vzz_1e21_V_per_m2": -4.02, "asymmetry": 0.0, "isotope": "61Ni", "quadrupole_coupling_size_MHz": 15.7, "highest_NQR_line_MHz": 7.87}, "Sn": {"Vzz_1e21_V_per_m2": 13.1, "asymmetry": 0.0}}}, "ground_state": {"method": "r²SCAN", "program": "our DFT code", "energy_above_hull_meV_per_atom": 122, "magnetic_order": "none"}, "notes_on_the_results": {"notes": ["By Löwdin's projections, Nb's d orbitals hold 4.44 electrons, and dxy + dx²−y² − (dxz + dyz)/2 − dz² is −0.34, with z along the axis of Vzz. These counts move charge from anions to cations, so they compare only between sites with like neighbours, and to about 0.03 electron. A positive imbalance makes Vzz more positive, but uneven p orbitals, which aren't counted, often outweigh it.", "At Ni and Sn, a coarser mesh of k-points may change the gradient by up to a quarter, or by 0.04 × 10²¹ V/m² where it is small.", "The remaining notes are on the crystal's structure and ground state.", "Another structure of this formula, one built by analogy with a form of NbCoSn, in space group F-43m, lies 25 meV per atom below the crystal."]}, "run_times": {"this_property": ["Our DFT code, r²SCAN single point with electric field gradients, 2 runs (6 atoms): 45 s (2,475 k-points) and 94 s (5,054 k-points) on 4 vCPUs (Intel Xeon).", "Our DFT code, r²SCAN single point (6 atoms, 1,089 k-points): 23 s on 4 vCPUs (Intel Xeon).", "Together these used 11 vCPU-minutes."]}}